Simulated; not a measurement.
{"formula": "AgCu2PdCl8", "space_group": "P2/m", "property": "electric field gradients and quadrupole couplings", "method": {"name": "r²SCAN+U+rVV10 (U = 3 eV on Cu)", "program": "dft", "known_error": "In our tests on 74 crystals, none a known magnet or with a U, 83 quadrupole couplings lay typically 10% from the measured ones, but small ones can be far off, and in four salts with nearly degenerate d orbitals Fe's Mössbauer splittings were mostly 1.6 to 3 times too large."}, "notes": ["The gradients are for atoms at rest. Vzz is the tensor's principal value of largest size. A coupling is the size of eQVzz/h, for the isotope's tabulated quadrupole moment Q (Stone, IAEA, INDC(NDS)-0833, 2021). A site's number counts its element's sites in the structure's order.", "The gradients are those of the magnetic state, whose order, uneven filling of the orbitals or slight distortion can give a site a gradient or an asymmetry that the structure's symmetry forbids. Where it makes a site's atoms differ, the largest is given. An NQR line leaves out the hyperfine field of that order, which would split it.", "The remaining notes are on the crystal's structure and ground state.", "r²SCAN+U+rVV10 can choose the wrong magnetic order, or give one to a crystal that really has none.", "Where Cu is beyond divalent, the gap and the moments can be false: r²SCAN with a U gave both to LaCuO₃, whose films are paramagnetic metals (Wang et al., arXiv:2504.07369, 2025)."], "caution": "The crystal's structure or ground state is in some doubt; see the notes after the results.", "structure": {"cell": {"a": 5.928, "b": 6.76, "c": 6.785, "beta": 88.96}, "sites": [["Ag", "1a", 0, 0, 0], ["Cu", "2l", 0.5, 0.2516, 0.5], ["Pd", "1b", 0, 0.5, 0], ["Cl", "2m", 0.2842, 0, 0.3746], ["Cl", "2n", 0.2828, 0.5, 0.3776], ["Cl", "4o", 0.2404, 0.2628, 0.8688]], "relaxed_in": "r²SCAN+U+rVV10 (U = 3 eV on Cu)", "starting_structure": "a calculated one from the Alexandria database"}, "values": {"sites": {"Ag": {"Vzz_1e21_V_per_m2": -3.61, "asymmetry": 0.27}, "Cu": {"Vzz_1e21_V_per_m2": -11.2, "asymmetry": 0.11, "Vzz_axis": "at 90° to its shortest bond (to Cl)", "isotope": "63Cu", "quadrupole_coupling_size_MHz": 59.3, "highest_NQR_line_MHz": 29.7}, "Pd": {"Vzz_1e21_V_per_m2": null}, "Cl1": {"Vzz_1e21_V_per_m2": -12.9, "asymmetry": 0.45, "isotope": "35Cl", "quadrupole_coupling_size_MHz": 25.4, "highest_NQR_line_MHz": 13.1}, "Cl2": {"Vzz_1e21_V_per_m2": -14.7, "asymmetry": 0.24, "isotope": "35Cl", "quadrupole_coupling_size_MHz": 29.0, "highest_NQR_line_MHz": 14.7}, "Cl3": {"Vzz_1e21_V_per_m2": -17.9, "asymmetry": 0.31, "isotope": "35Cl", "quadrupole_coupling_size_MHz": 35.3, "highest_NQR_line_MHz": 18.0}}}, "ground_state": {"method": "r²SCAN+U+rVV10", "program": "dft", "energy_above_hull_meV_per_atom": 48, "magnetic_order": "antiferromagnetic", "kind_of_order_is_decided_in_this_method": false}, "notes_on_the_results": {"notes": ["In 10²¹ V/m², Vzz comes out as −24.6 (asymmetry 0.07) at Pd. That isn't given as a value, since it's what is left of large parts that cancel, on which our codes have disagreed.", "By Löwdin's projections, Cu's d orbitals hold 9.45 electrons, and dxy + dx²−y² − (dxz + dyz)/2 − dz² is −0.49, with z along the axis of Vzz. These counts move charge from anions to cations, so they compare only between sites with like neighbours, and to about 0.03 electron. A positive imbalance makes Vzz more positive, but uneven p orbitals, which aren't counted, often outweigh it.", "The remaining notes are on the crystal's structure and ground state.", "The crystal's relaxation moved far from the starting structure.", "The magnetic order is undecided, since the lowest states are too close to rank with confidence.", "The electrons with a U may settle in several states, and this is the lowest that a search found in this cell.", "The crystal has moments on Ag, which has no U, and in our tests on such compounds so narrow a gap in r²SCAN+U+rVV10 was typically a seventh of HSE06's."]}, "run_times": {"this_property": ["r²SCAN+U+rVV10 single point with electric field gradients, 2 runs (24 atoms, spin-polarised): 2.3 min (168 k-points) and 4.6 min (336 k-points) on 16 vCPUs (Intel Xeon).", "r²SCAN+U+rVV10 single point (24 atoms, 168 k-points, spin-polarised): 3.6 min on 16 vCPUs (Intel Xeon).", "Together these used 2.8 vCPU-hours."]}}